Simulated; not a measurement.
{"formula": "WF5", "space_group": "C2/c", "property": "electric field gradients and quadrupole couplings", "method": {"name": "r²SCAN+U+rVV10 (U = 3 eV on W)", "program": "dft", "known_error": "In our tests on 74 crystals, none a known magnet or with a U, 83 quadrupole couplings lay typically 10% from the measured ones, but small ones can be far off, and in four salts with nearly degenerate d orbitals Fe's Mössbauer splittings were mostly 1.6 to 3 times too large."}, "notes": ["The gradients are for atoms at rest. Vzz is the tensor's principal value of largest size. A site's number counts its element's sites in the structure's order.", "Spin–orbit coupling is left out, which can move the gradients at and beside W. In our tests it moved some heavy elements' by next to nothing, and Bi's in Bi₂Se₃ by over half.", "We haven't compared a gradient at W with measurement, so the known error doesn't cover it.", "The gradients are those of the magnetic state, whose order, uneven filling of the orbitals or slight distortion can give a site a gradient or an asymmetry that the structure's symmetry forbids. Where it makes a site's atoms differ, the largest is given.", "The remaining notes are on the crystal's structure and ground state.", "The magnetic orders were compared without spin–orbit coupling, which is strong on W, and can change which is lowest.", "r²SCAN+U+rVV10 can choose the wrong magnetic order, or give one to a crystal that really has none.", "A U can give moments to a compound with one d electron that really has none, as it does the metal SrVO₃, and VO₂, whose ions really pair."], "caution": "Some of these results are doubtful; see the notes after them.", "structure": {"cell": {"a": 9.582, "b": 4.77, "c": 7.531, "beta": 113.71}, "sites": [["W", "4a", 0, 0, 0], ["F", "4e", 0, 0.1538, 0.25], ["F", "8f", 0.0956, 0.3183, 0.9558], ["F", "8f", 0.1934, 0.1394, 0.6391]], "relaxed_in": "r²SCAN+U+rVV10 (U = 3 eV on W)", "starting_structure": "a calculated one from the Materials Project"}, "values": {"sites": {"W": {"Vzz_1e21_V_per_m2": 44.5, "asymmetry": 0.94}, "F1": {"Vzz_1e21_V_per_m2": 13.9, "asymmetry": 0.01, "Vzz_axis": "along c"}, "F2": {"Vzz_1e21_V_per_m2": 6.22, "asymmetry": 0.15, "Vzz_axis": "towards a neighbouring W"}, "F3": {"Vzz_1e21_V_per_m2": 4.95, "asymmetry": 0.45, "Vzz_axis": "towards a neighbouring W"}}}, "ground_state": {"method": "r²SCAN+U+rVV10", "program": "dft", "energy_above_hull_meV_per_atom": 56, "magnetic_order": "ferromagnetic", "kind_of_order_is_decided_in_this_method": false}, "notes_on_the_results": {"notes": ["By Löwdin's projections, F1's p orbital along the axis of Vzz holds 1.74 electrons, and the two across it 1.90 each on average; F2's p orbital along the axis of Vzz holds 1.79 electrons, and the two across it 1.87 each on average; F3's p orbital along the axis of Vzz holds 1.79 electrons, and the two across it 1.85 each on average. These counts move charge from anions to cations, so they compare only between sites with like neighbours, and to about 0.03 electron. In our tests an imbalance of under 0.2 electron followed the gradient poorly.", "Where the asymmetry is near 1, Vzz's sign and axis say little.", "The remaining notes are on the crystal's structure and ground state.", "The crystal's relaxation moved far from the starting structure.", "Another structure of this formula, one built by analogy with a form of MoF₅, in space group C2/m, lies 53 meV per atom below the crystal.", "The magnetic order is undecided, since the lowest states are too close to rank with confidence.", "The gap depends on the order: in r²SCAN+U+rVV10 and on the same k-points, another state, with opposed spins and no net moment, has a gap that is 0.06 eV wider.", "The electrons with a U may settle in several states, and this is the lowest that a search found in this cell.", "The gap in r²SCAN+U+rVV10 may be too narrow, but a U on Mo or W can also open a gap in a crystal that is really a metal."]}, "run_times": {"this_property": ["r²SCAN+U+rVV10 single point with electric field gradients (12 atoms, 240 k-points, spin-polarised): 19 s on 16 vCPUs (AMD EPYC).", "r²SCAN+U+rVV10 single point (12 atoms, 240 k-points, spin-polarised): 18 s on 16 vCPUs (AMD EPYC).", "Together these used 9.9 vCPU-minutes."]}}